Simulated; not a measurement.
{"property": "adsorption energy", "adsorbate": "Hf(NEtMe)4", "adsorbate_name": "tetrakis(ethylmethylamido)hafnium", "adsorbate_formula": "C12H32HfN4", "surface": "bare Mo(110)", "series": ["Adsorption of compounds of Hf on bare Mo(110), changing the ligands", "Adsorption of Hf(NEtMe)4 on the close-packed faces of bare metals, changing the metal", "Adsorption of Hf(NEtMe)4 on the metals, nitrides and oxides that meet in selective deposition, changing the surface"], "definition": "The energy of the slab with one adsorbate, less those of the relaxed clean slab and the free adsorbate, so that a negative one means binding. It has no zero-point, thermal or spin–orbit term.", "method": "Plane-wave PAW DFT, with a dipole correction and Gaussian smearing of 0.2 eV, extrapolated to none. r²SCAN+rVV10 relaxed the slabs at a cutoff of 570 eV with a shifted 2×2 mesh, and their energies are single points with a shifted 3×3 mesh. rev-vdW-DF2 and vdW-DF2 each relaxed the lowest structure and its references again, with no search of its own (so a looser form may be lower in it) and with the slab scaled to its own lattice, at 510 eV (570 for vdW-DF2). The free adsorbate is in a box, at Γ with 0.01 eV of smearing, relaxed from a conformer that the learned potential OrbMol chose. The DFT code's cutoffs are the middle of a smooth edge, and its single points have its search for lower electronic states. The slab's runs have no spin.", "slab": "The slab was cut from the bulk crystal, with 4 atomic layers. The lowest 2 are held at the bulk's places. Its pattern was then repeated in a wider cell. Its cell has 88 Mo, and one adsorbate on one side, which is 0.65 per nm².", "search": "The learned potential PET-MAD with D3 and another learned potential proposed poses from 240 starts and 52 further moves. DFT took a few steps in 10 trials, and went on to relax 3. The search was for the whole molecule, and didn't look for its reactions, whose products may lie much lower. Starts were put in contact, so a barrier may lie between the gas and a structure here.", "known_errors": "Against 16 measured energies of NH₃ and small organic molecules on Cu, Ag, Au and Pt, r²SCAN+rVV10 failed our check. It missed them by 0.22 eV on average (31% of their mean), always binding too strongly, and changes between like cases by 0.22 eV (42%). The other methods' errors in the energies were 11% in rev-vdW-DF2, 34% in vdW-DF2 and 55% in RPBE (4 cases). None of those adsorbates had Hf. Against the RPA on its own structures, on Cu, Ru, Mo and TiN, r²SCAN+rVV10 bound molecules more strongly by 0.42 eV on average (44%, in 38 cases), and atoms and radicals by 0.45 eV (12%, in 17). rev-vdW-DF2 did so by 21% and 13%. In 70 random cases, two searches that were at least as thorough as this one differed by over 0.05 eV in five (by up to 1.2 eV, or about 50%), and in a sixth only one of them found a minimum with the molecule whole. So a lower structure is missed in a few per cent or more. In 25 cases, 1.3 to 2 times the area moved the energy by 0.02 eV on average (1%), and 0.19 at most. On ten metallic faces two more held layers moved CO's and O's energies by 0.06 eV on average (2%), and by 0.13 at most.", "adsorption_energy_eV": {"r²SCAN+rVV10": -3.73, "rev-vdW-DF2": -3.26, "vdW-DF2": -1.62}, "agreement": "The 3 functionals agree on the sign. They span 2.11 eV, or 57% of r²SCAN+rVV10's value.", "log10_of_the_desorption_rate_per_s": {"about": "Only an estimate, which takes the binding energy for the barrier. Its prefactor of 1e16 per second is assumed, and could be off by two or three powers of ten. Each 0.1 eV of error in the energy is about another, and r²SCAN+rVV10 mostly binds too strongly, so the true rate is probably higher, and may lie outside the range. A reaction may come first.", "150 °C": {"r²SCAN+rVV10": -28, "range_over_the_functionals": [-28, -3]}, "300 °C": {"r²SCAN+rVV10": -17, "range_over_the_functionals": [-17, 2]}}, "in_r²SCAN+rVV10": {"geometry": {"about": "A bond here is a distance within 0.4 Å of the sum of two covalent radii, or 0.3 Å with H.", "binding": "3 of its N are each bonded to 1 Mo of the surface.", "bonds_to_the_surface": {"adsorbate N (which had bonds to 2 C and 1 Hf) to surface Mo": {"ang": [2.31, 2.31, 2.35], "bond_index_ICOBI": [0.36, 0.36, 0.33]}}, "height_of_its_lowest_N_over_the_outermost_Mo_ang": 2.33, "its_most_changed_bonds_free_and_adsorbed_ang": {"Hf–N": [[2.038, 2.183], [2.047, 2.191], [2.05, 2.161], [2.032, 2.085]], "C–N": [[1.452, 1.477], [1.45, 1.474], [1.451, 1.473], [1.45, 1.471]], "C–H": [[1.101, 1.125], [1.103, 1.124], [1.103, 1.122], [1.103, 1.118]]}, "largest_move_in_the_slab_but_for_H_ang": {"Mo": 0.16}, "shortest_distance_to_its_periodic_images_ang": 4.61}, "parts_of_the_energy_eV": {"straining_the_slab": 0.37, "straining_the_adsorbate": 1.74, "between_its_periodic_images_without_the_slab": -0.02, "joining_the_two_in_those_shapes": -5.82}, "rVV10's_term_within_the_whole_eV": -1.58, "bader_charges_e": {"net_on_the_adsorbate's_atoms": -0.41, "at_its_closest_bonds_before_and_after": {"adsorbate N (which had bonds to 2 C and 1 Hf)": [-1.27, -1.24], "surface Mo": [-0.06, 0.09]}}, "dipole_of_the_free_adsorbate_debye": 0.35, "work_function_clean_and_covered_eV": [4.75, 3.2], "d_band_centre_of_the_clean_site_from_the_fermi_level_eV": {"Mo": -0.2}, "other_relaxed_structures": [{"binding": "3 of its N are each bonded to 1 Mo of the surface; 1 of its H is bonded to 1 Mo of the surface.", "closest_bonds": ["adsorbate N (which had bonds to 2 C and 1 Hf) to surface Mo, 2.29 Å", "adsorbate N (which had bonds to 2 C and 1 Hf) to surface Mo, 2.34 Å"], "energy_from_the_same_zero_eV": -3.72}, {"binding": "Its Hf is bonded to 2 Mo of the surface; 2 of its N are each bonded to 1 Mo of the surface; 1 of its H is bonded to 1 Mo of the surface; 1 of its C is bonded to 1 Mo of the surface.", "closest_bonds": ["adsorbate Hf (which had bonds to 4 N) to surface Mo, 3.12 Å", "adsorbate N (which had bonds to 2 C and 1 Hf) to surface Mo, 2.18 Å"], "energy_from_the_same_zero_eV": -3.31}], "structure": {"about": "In Å, from the slab's nearest atom, with z along the outward normal.", "cell_ang": [[12.963, 0.0, 0.0], [-6.1, 11.862, 0.0], [0.0, 0.0, 31.0]], "adsorbate": ["Hf 1.46 3.88 2.67", "C 5.02 4.02 4.29", "C 4.65 4.03 2.81", "N 3.51 3.18 2.42", "C 3.83 1.82 2.88", "H 4.14 4.20 4.91", "H 5.49 3.09 4.61", "H 5.74 4.83 4.48", "H 5.57 3.68 2.26", "H 4.46 5.05 2.48", "H 3.12 1.08 2.48", "H 4.83 1.52 2.53", "H 3.83 1.73 3.97", "C 2.07 5.26 6.78", "C 1.01 4.94 5.73", "N 1.38 3.94 4.75", "C 1.61 2.66 5.39", "H 2.99 5.62 6.31", "H 2.32 4.40 7.39", "H 1.71 6.04 7.45", "H 0.09 4.62 6.26", "H 0.76 5.87 5.21", "H 2.50 2.64 6.03", "H 1.76 1.86 4.65", "H 0.75 2.35 6.01", "C 2.79 6.96 3.29", "C 1.32 7.09 2.97", "N 0.66 5.87 2.47", "C -0.75 5.99 2.88", "H 3.39 6.81 2.39", "H 2.98 6.14 3.99", "H 3.16 7.89 3.74", "H 0.80 7.42 3.88", "H 1.16 7.95 2.27", "H -1.36 5.19 2.45", "H -1.18 6.94 2.53", "H -0.86 5.96 3.97", "C -1.82 2.64 4.14", "C -1.46 2.52 2.67", "N -0.04 2.31 2.34", "C 0.27 0.94 2.74", "H -1.27 3.46 4.61", "H -1.62 1.72 4.70", "H -2.89 2.85 4.22", "H -1.82 3.43 2.15", "H -2.03 1.66 2.25", "H -0.39 0.22 2.18", "H 0.04 0.73 3.79", "H 1.31 0.67 2.55"], "nearest_atoms_of_the_slab": ["Mo 0.00 0.00 0.00", "Mo 5.77 3.85 0.00", "Mo 1.17 8.18 -0.01", "Mo 0.41 2.74 0.12", "Mo -2.32 2.19 0.02", "Mo 3.08 3.25 0.15", "Mo 0.77 5.46 0.16", "Mo 3.43 5.97 -0.03", "Mo -1.92 4.92 -0.05", "Mo 2.70 0.55 -0.05", "Mo 5.38 1.12 -0.04", "Mo -1.52 7.62 -0.03", "Mo 3.84 8.69 -0.02", "Mo -2.67 -0.51 -0.01", "Mo 6.12 6.54 -0.02", "Mo -0.37 -2.66 0.00", "Mo -4.57 4.38 -0.01", "Mo -4.94 1.66 -0.01", "Mo 1.55 10.84 0.01"]}}, "as_the_other_functionals_relaxed_it": {"rev-vdW-DF2": {"lattice_longer_by_percent": 0.1, "bond_from_its_N_to_Mo_ang": 2.3}, "vdW-DF2": {"lattice_longer_by_percent": 2.7, "bond_from_its_N_to_Mo_ang": 2.45}}, "orbital_levels_from_the_vacuum_eV": {"about": "An empty level within 1.2 eV of the vacuum is left out.", "r²SCAN+rVV10": {"free_adsorbate": {"highest_filled": -4.68}}}, "runs_below": "They are those on the slab with its adsorbate, and any that ran out of memory. The references' had like inputs, and are left out with their warnings. The first steps were stopped after six on purpose, which the DFT code can call a failure.", "run_times": ["relaxations with a learned potential, and not DFT, 2 runs (137 atoms): 1 to 48 s each on one shared H100.", "anneals by molecular dynamics, and relaxations with a learned potential, and not DFT (137 atoms): 40 s on one shared H100.", "search for poses with the learned potential PET-MAD-S 1.6.0 and D3 (137 atoms): 1,695 s on 16 vCPUs (Intel Xeon).", "run in the DFT code that needed more memory, 7 runs: 102 to 271 s each on 8 vCPUs (AMD EPYC).", "r²SCAN+rVV10 first steps from several poses in the DFT code, 3 runs (137 atoms): 492 to 944 s each on 16 vCPUs (AMD EPYC).", "r²SCAN+rVV10 relaxation, 3 runs (137 atoms): 79 to 662 s each on 16 vCPUs (AMD EPYC).", "run in the DFT code that needed more memory: 466 s on 16 vCPUs (AMD EPYC).", "r²SCAN+rVV10 single point (137 atoms): 387 s on 32 vCPUs (AMD EPYC).", "r²SCAN+rVV10 single point, 2 runs (137 atoms): 398 to 468 s each on 16 vCPUs (AMD EPYC).", "rev-vdW-DF2 relaxation (137 atoms): 391 s on 8 vCPUs (AMD EPYC).", "rev-vdW-DF2 single point (137 atoms): 109 s on 16 vCPUs (AMD EPYC).", "vdW-DF2 relaxation (137 atoms): 769 s on 16 vCPUs (AMD EPYC).", "vdW-DF2 single point (137 atoms): 189 s on 16 vCPUs (AMD EPYC)."]}